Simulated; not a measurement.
{"formula": "LaCeH2Se2", "space_group": "P-6m2", "property": "magnetic ordering temperature, exchange couplings and magnons", "method": {"name": "r²SCAN linear response, with a classical Monte Carlo", "program": "The DFT code and UppASD 6.0.2", "known_error": "Our tests had too few crystals with such spins to give its error."}, "notes": ["These values belong to the calculated collinear order, which may well not be the real one, and another order would have others.", "The spins are turned slightly, with all the electrons free to relax, and the energy is mapped on E = −Σ J e·e over pairs of unit vectors, so a positive J favours parallel spins.", "The response is on a k-mesh of 54 points, with 252 empty bands and a smearing of 0.05 eV.", "The Curie–Weiss temperature is much rougher than an ordering temperature, and can have the wrong sign where couplings compete.", "With the same couplings, quantum spins S would have mean-field and Curie–Weiss temperatures (S + 1)/S times as large as these classical ones.", "The remaining notes are on the crystal's structure and ground state.", "r²SCAN leaves the 4f electron of trivalent Ce at the Fermi level, which can make an insulator a metal. A partly filled 4f shell has several states in r²SCAN, and a calculation can end in one that is up to 0.1 eV per atom above the lowest.", "Beside the open 4f shell of trivalent Ce, Eu or Yb, the gap in r²SCAN usually opens at the 4f levels, and was 4 to 8 times too narrow in our tests on five oxides.", "r²SCAN can choose the wrong magnetic order, or give one to a crystal that really has none."], "caution": "Some of these results are doubtful; see the notes after them.", "values": {"neel_temperature_K": null}, "structure": {"cell": {"a": 4.093, "c": 8.038}, "sites": [["La", "1a", 0, 0, 0], ["Ce", "1d", "1/3", "2/3", 0.5], ["H", "1b", 0, 0, 0.5], ["H", "1c", "1/3", "2/3", 0], ["Se", "2i", "2/3", "1/3", 0.2524]], "relaxed_in": "r²SCAN", "starting_structure": "a calculated one from the Open Quantum Materials Database"}, "ground_state": {"method": "r²SCAN", "program": "dft", "energy_above_hull_meV_per_atom": 1, "magnetic_order": "antiferromagnetic", "kind_of_order_is_decided_in_this_method": false}, "notes_on_the_results": {"notes": ["Because of the f moments of Ce, none of the figures below is given as a value.", "In this calculation it is an insulator. Its spins are Ce 1.00 μB, with what they induce around them. Spin–orbit coupling is left out, and the functional describes the f moments of Ce badly, so what follows may be far from the truth.", "The chief couplings in meV, each with the first atom's number of such neighbours and how their spins lie: Ce–Ce +0.98 (4 at 4.09 Å, half opposed), +0.11 (2 at 4.09 Å, opposed), −0.03 (2 at 7.09 Å, opposed), +0.02 (4 at 7.09 Å, parallel), +0.01 (6 at 8.19 Å, 67% opposed).", "All of one atom's couplings add up to: Ce +0.36 meV. In such a sum each counts as positive where it favours this order. The model fades them out between 7 and 14 Å, and each sum is of the faded ones, though the chief couplings are given whole. Pairs that the crystal's symmetry relates have different couplings in this order, which no Heisenberg model on a rigid lattice would give. The couplings are therefore averaged, and then add up to: Ce −1.39 meV. In the model, parallel spins lie 2.8 meV per spin below this order, with the structure held.", "Cooled in UppASD, the model ends in another collinear order, 2.8 meV per spin below this order. In that state the Ce–Ce pairs at 4.09 Å that are opposed in this order have a mean cosine of +1.00, and the Ce–Ce pairs at 8.19 Å that are opposed in this order have a mean cosine of +1.00. That is for the averaged couplings. With those that were calculated, a small turn lowers this order's energy markedly, so a canted state or another order may lie lower.", "In a classical Monte Carlo (UppASD) the cooled state orders at 9.2 K, against 16 K in mean field. That state isn't the collinear order that was calculated. Couplings from small turns may not hold so far from the calculated order, so they suggest only that turning some spins would lower it. In one direction its order has next to no stiffness, since its layers or chains are hardly coupled or since couplings cancel, and a lone layer or chain of such spins never quite orders. So the Monte Carlo's figure is only an estimate: the temperature at which the order spreads across the finite sample that was simulated, or across one of its layers. Whether and where the real crystal orders would depend on its anisotropy and on quantum fluctuations, which are left out. The Curie–Weiss temperature is +16 K for these classical spins.", "In our tests this response put near neighbours' couplings up to about 4 meV too far in favour of the order that it started from. With couplings as weak as these, that can decide whether the order is stable, and raise its temperature and its magnons' energies and speeds.", "The remaining notes are on the crystal's structure and ground state.", "The magnetic order is undecided, since the states that were compared may fill their orbitals differently."]}, "run_times": {"this_property": ["r²SCAN single point (24 atoms, 36 k-points, spin-polarised, light settings): 3.0 min on 4 vCPUs (Intel Xeon).", "r²SCAN single point with exchange couplings (24 atoms, 54 k-points, spin-polarised): 14 min on 16 vCPUs (Intel Xeon).", "UppASD, classical Heisenberg Monte Carlo temperature scan with the model's ground state (4 spins and 196 couplings per cell, supercells of some thousands of spins): 46 s on 16 vCPUs (AMD EPYC).", "Together these used 4.3 vCPU-hours."]}}